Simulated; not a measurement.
{"formula": "InTa3O9", "space_group": "P2_1/m", "property": "lattice thermal conductivity", "of": {"temperature_K": 300}, "method": {"name": "harmonic phonons by finite displacements in r²SCAN", "program": "Our DFT code for the forces and phonopy 4.13 for the interpolation, with our own scripts for the force constants and sums", "known_error": "In our tests of r²SCAN, 11 of 136 crystals with a measured structure had an imaginary mode, and in 7 crystals whose lowest mode was at 20i to 73i cm⁻¹, VASP's lay within 9 cm⁻¹ of it."}, "notes": ["Wavevectors q are in the reciprocal axes of the conventional cell.", "The values leave out spin–orbit coupling.", "The remaining notes are on the crystal's structure and ground state.", "In a wide-gap oxide of Ti, V, Nb, Ta, Mo or W, the gap in r²SCAN is typically 0 to 15% below the measured edge of absorption, by our tests."], "caution": "Some of these results are doubtful; see the notes after them.", "values": {"conductivity_W_per_m_K": null}, "structure": {"cell": {"a": 5.126, "b": 7.393, "c": 8.279, "beta": 91.99}, "sites": [["In", "2e", 0.0268, 0.25, 0.4411], ["Ta", "2a", 0, 0, 0], ["Ta", "4f", 0.474, 0.0078, 0.6964], ["O", "2e", 0.1083, 0.25, 0.9766], ["O", "2e", 0.3244, 0.25, 0.6502], ["O", "2e", 0.3955, 0.25, 0.3177], ["O", "4f", 0.15, 0.5691, 0.7854], ["O", "4f", 0.2552, 0.5527, 0.4718], ["O", "4f", 0.3287, 0.5601, 0.1204]], "relaxed_in": "r²SCAN", "starting_structure": "a calculated one from the Materials Project"}, "ground_state": {"method": "r²SCAN", "program": "our DFT code", "energy_above_hull_meV_per_atom": 55, "magnetic_order": "none"}, "notes_on_the_results": {"notes": ["No conductivity was calculated, since the Boltzmann equation needs every phonon to be real.", "There are imaginary modes at 4 of the 8 wavevectors that were calculated. The lowest calculated mode is 36i cm⁻¹ at q = (1/2, 0, 1/2). It has 86% of its kinetic energy on Ta. Ta moves furthest. So the crystal would distort at 0 K, unless zero-point motion prevents it. Heat can make such a structure stable, which harmonic phonons can't show.", "The remaining notes are on the crystal's structure and ground state.", "Learned potentials relaxed some other structures of this formula and put them higher, and DFT didn't calculate them, so one may still be lower."]}, "run_times": {"this_property": ["Our DFT code, r²SCAN single point, 47 runs (26 atoms, 32 k-points): 28 to 45 s each on 4 vCPUs (AMD EPYC), summing to 27 min.", "Our DFT code, r²SCAN single point, 149 runs (52 atoms, 16 k-points): 15 to 69 s each on 16 vCPUs, summing to 59 min.", "Our DFT code, r²SCAN DFPT permittivity and Born charges with their ground state (26 atoms, 36 k-points, further k-points of its own for the field's response): 28 s on 16 vCPUs (AMD EPYC).", "phonopy, phonon spectrum and thermal properties from given force constants (26 atoms): 10 s on 4 vCPUs (AMD EPYC).", "phonopy, phonon density of states from given force constants (26 atoms): 4 s on 4 vCPUs (AMD EPYC).", "Together these used 18 vCPU-hours."]}}